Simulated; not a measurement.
{"formula": "HfRu", "space_group": "Pm-3m", "property": "relaxed structure and formation energy", "method": {"name": "r²SCAN", "program": "our DFT code", "known_error": "On alloys and other crystals with few anions or none in our tests, it missed measured formation enthalpies by 0.05 eV per atom and volumes by 1.5% on average."}, "notes": ["A learned potential took the relaxation's first steps, and DFT finished it. No distortion of lower symmetry was looked for, except any that an order of spins or orbitals brings, so the crystal may be unstable against one.", "The values with spin–orbit coupling rest on a further run, with no atom moved. All the others leave it out. In our tests on six compounds, our DFT code and VASP differed by 0.01 eV per atom on average in the coupling's effect on the formation energy.", "The hull is built from a list of measured and predicted phases of these elements, in the same method. Most of those were relaxed by a learned potential and then loosely by DFT, which in a few left the potential's cell as it was.", "In our tests the cohesive energies of 22 transition metals missed by 0.4 eV per atom on average, and a compound carries its elements' errors in proportion.", "The states at the Fermi level are averaged over about 0.1 eV.", "The formation energy is relative to hcp Hf and hcp Ru.", "Our list of phases has no other structure of this formula, so none was compared."], "structure": {"cell": {"a": 3.231}, "sites": [["Hf", "1a", 0, 0, 0], ["Ru", "1b", 0.5, 0.5, 0.5]], "relaxed_in": "r²SCAN", "before_relaxation": {"source": "a measured one from the Crystallography Open Database", "space_group": "Pm-3m", "cell": {"a": 3.233}, "sites": [["Hf", "1a", 0, 0, 0], ["Ru", "1b", 0.5, 0.5, 0.5]]}}, "values": {"formation_energy_eV_per_atom": -0.864, "energy_above_hull_meV_per_atom": 0, "cohesive_energy_eV_per_atom": 7.19, "band_gap_eV": 0.0, "states_at_fermi_level_per_eV_per_atom": 0.17, "unenhanced_sommerfeld_coefficient_mJ_per_K2_per_mol_of_atoms": 0.39, "density_g_per_cm3": 13.77, "volume_Å3_per_atom": 16.86, "magnetic_order": "none", "formation_energy_with_spin_orbit_eV_per_atom": -0.874, "band_gap_with_spin_orbit_eV": 0.0, "states_at_fermi_level_with_spin_orbit_per_eV_per_atom": 0.17, "dimensions_of_bonding": 3, "is_polar": false, "nearest_neighbours_Å": {"Hf–Ru": 2.8}, "neighbours": {"Hf": "8 Ru at 2.80 Å and 6 Hf at 3.23 Å", "Ru": "8 Hf at 2.80 Å and 6 Ru at 3.23 Å"}, "lowest_mixture_of_other_formulas": [{"formula": "Hf3Ru2", "space_group": "P4/mmm", "share_of_atoms": 0.625, "formation_energy_eV_per_atom": -0.667, "structure_is_from": "Alexandria"}, {"formula": "HfRu2", "space_group": "P6_3/mmc", "share_of_atoms": 0.375, "formation_energy_eV_per_atom": -0.421, "structure_is_by_analogy": true}], "energy_above_that_mixture_meV_per_atom": -289}, "measured": ["Measured at an unlisted temperature: a = 3.233 Å (Moscow university chemistry bulletin 27, 96, 1972; COD 1538250). The relaxed volume is 0.2% smaller.", "The measured enthalpy of formation is −0.951 eV per atom, by calorimetry, taken here to be of the form with space group Pm-3m (quoted by Mahata, arXiv:2601.01326, 2026).", "A measured enthalpy of formation is usually for about 298 K, and from the elements in their standard states. It includes zero-point motion and the heat that the compound and its elements take up from 0 K, which a calculated formation energy leaves out.", "Measured: formation enthalpy -184 kJ/mol (by calorimetry).", "Measured: formation enthalpy -183.6 kJ/mol (calorimetry).", "Measured: formation enthalpy -0.951 eV per atom (by calorimetry).", "Measured: volume 16.90 Å³/atom (diffraction)."], "notes_on_the_results": {"notes": ["The relaxed crystal is itself among the listed phases, one from the Materials Project, and the Materials Project or the COD lists a sample in its space group.", "No lower state came from starting with parallel spins.", "Its electrons could fill whole bands, but these overlap the next by at least 1.72 eV."]}, "run_times": {"relaxation_and_ground_state": ["Our DFT code, r²SCAN single point, 4 runs (2 atoms): from 2 s (1,458 k-points, light settings) to 7 s (256 k-points, spin-polarised) on 4 vCPUs (AMD EPYC), summing to 18 s.", "Our DFT code, r²SCAN relaxation, 2 runs (2 atoms): 10 s (2,916 k-points, 5 steps) and 13 s (6,912 k-points, 4 steps) on 4 vCPUs (AMD EPYC).", "Our DFT code, r²SCAN single point with band energies (2 atoms, 1,372 k-points, bands at 231 k-points): 3 s on 4 vCPUs (AMD EPYC).", "Our DFT code, r²SCAN single point with density of states (2 atoms, 4,394 k-points): 4 s on 4 vCPUs (AMD EPYC).", "Our DFT code, r²SCAN+SOC single point with density of states (2 atoms, 4,394 k-points): 27 s on 4 vCPUs (AMD EPYC).", "Together these used 5.0 vCPU-minutes."]}}